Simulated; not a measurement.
{"formula": "LaCo4Zn", "space_group": "P-6m2", "property": "vacancy", "of": {"defect": "Co vacancy", "charge": 0}, "method": {"name": "r²SCAN supercell, relaxed in a fixed cell", "program": "dft", "known_error": "In 25 pure metals the vacancy's energy was 0.3 eV from the measured one on average and up to 1.1 eV off; no alloy or metallic compound was checked, and of magnetic compounds only two oxides, whose O vacancies were 0.3 and 0.9 eV too high."}, "notes": ["An element's sites are numbered in the order in which the structure lists them.", "The remaining notes are on the crystal's structure and ground state.", "r²SCAN puts the magnetic metals Cr, Fe and Co too low in energy beside many of their compounds, so one that has been made can seem unstable, most of all where that element is among its competing phases.", "r²SCAN can give a metal moments that are too large, or that the real one lacks, and can choose the wrong order."], "caution": "The crystal's structure or ground state is in some doubt; see the notes after the results.", "structure": {"cell": {"a": 5.113, "c": 3.954}, "sites": [["La", "1a", 0, 0, 0], ["Co", "1c", "1/3", "2/3", 0], ["Co", "3k", 0.4963, 0.5037, 0.5], ["Zn", "1e", "2/3", "1/3", 0]], "relaxed_in": "r²SCAN", "starting_structure": "a guess, made by putting other elements into another crystal's structure, and relaxing or resizing it with learned potentials"}, "values": {"formation_energy_with_its_atom_put_in_its_element_eV": null, "element_as": null, "change_of_net_moment_muB": null}, "ground_state": {"method": "r²SCAN", "program": "dft", "energy_above_hull_meV_per_atom": 132, "magnetic_order": "ferromagnetic"}, "notes_on_the_results": {"notes": ["Its energy isn't settled. The crystal itself has a lower form, into which the defect lets it relax. With the atom put back, the supercell of 48 atoms relaxes to 8 meV per atom under the crystal, or 0.40 eV in all. There Co has moved furthest, by 0.34 Å, and to within 0.1 Å the space group is Cm. In a metal, so small a gain may come from the sampling of k-points. In a supercell of 48 atoms that repeats every 9.4 Å, the calculation gave 0.87 eV for the vacancy on Co2, against ferromagnetic fcc Co (space group Fm-3m, lower in r²SCAN than its usual form). The vacancy is set against the supercell relaxed without it, which lies 0.40 eV under the undistorted crystal. The cell's net moment changed by −1.32 μB. A lone vacancy's energy in this crystal may be very different, so nothing here counts as a value. A learned potential (PET-OMat) gave DFT its first guess.", "The remaining notes are on the crystal's structure and ground state.", "The search of magnetic orders also led to another form, with space group Amm2 and 15.21 Å³ per atom, which is 10 meV per atom lower, and which the energy above the hull doesn't count."]}, "run_times": {"this_property": ["The learned potential PET-OMat, relaxations of a supercell with a vacancy (47 atoms, 2 defect positions): 39 s on 16 vCPUs (AMD EPYC).", "r²SCAN relaxation in a fixed cell, 4 runs (3×3×3 k-mesh, spin-polarised): from 6.2 min (47 atoms, 6 steps) to 15 min (47 atoms, 13 steps) on 16 vCPUs (Intel Xeon), summing to 42 min.", "r²SCAN single point, 2 runs (6 atoms, spin-polarised): 36 s (216 k-points) and 4.3 min (1,728 k-points) on 4 vCPUs (Intel Xeon).", "r²SCAN single point, 5 runs (spin-polarised): from 2.1 min (47 atoms, 3×3×3 k-mesh) to 13 min (48 atoms, 6×6×6 k-mesh) on 16 vCPUs, summing to 37 min.", "Together these used 21 vCPU-hours.", "Its runs, timed or not, include those on the perfect crystal, but not any shared ones behind its element's energy."]}}